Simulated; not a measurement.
{"material": "amorphous SiO₂/largely crystalline HfO₂ with an oxide layer of 75% Ge and 25% Nb", "family": "dipole layers between amorphous silica and largely crystalline hafnia", "design": {"dopant": "Nb", "codopant": "Ge", "share": 75}, "added_cations_1e14_per_cm2": {"Ge": 5.44, "Nb": 1.81}, "method": "Learned potentials made this structure. NEP89 quenched the two films, and PET-MAD relaxed them, and then, with every mass set to 25 u, melted the middle of the stack at 5000 K, held it at 3200 K for 4.5 ps, cooled it to 1400 K in 9 ps and then to 100 K, and relaxed it. r²SCAN at 500 eV (PAW, Γ point, dipole correction) then relaxed it for up to 12 steps, towards 0.12 eV/Å. Atoms tagged 0 stayed where the potentials put them, and those tagged 2 moved as one body. The undoped stacks' and crystalline oxides' values were calculated beforehand in the DFT code, with the same PAW files. A threshold shift is the vacuum step of a blank, which is the same stack with a layer of HfO₂, less this stack's.", "check_against_measurements": "This method missed its check: for six elements, differences between mean shifts were 0.32 V off, where 0.25 was allowed and predicting no change gives 0.44. That supports a large change's direction, and not its size. The other quantities are unchecked. No measured shift was compared for Ge. No measured shift was compared for Nb.", "limits": "There is no silicon channel, gate metal or fixed charge, and the layer was put at the interface by hand. The potentials have no explicit long-range electrostatics. PET-MAD's energies favour large dipoles more than r²SCAN's do, so it probably exaggerates differences between layers. The slab's free faces can set its gap. The melt's height is fixed by an assumed volume for each oxide, which the added thickness mostly repeats.", "note": "This is one small glass. Its step scatters from glass to glass by 0.6 to 1.2 V, depending on the layer, so only the mean of many is a prediction. A state's shares are as the DFT code divides it among the atoms, and another division would give other shares.", "zero_of_the_shifts": "The blank only adds HfO₂ to HfO₂, which should shift nothing, yet its vacuum step lies 0.26 ± 0.05 V from that of the stack with no layer, for an unknown cause. So the zero of these shifts is unsure by about that much, and those from the blank were mostly more negative than the measured ones. This layer's mean shift is negative from the blank and positive from the stack with no layer, so the calculation doesn't show which way it moves a threshold.", "threshold_shift_of_all_cells_V": {"mean": -0.084, "standard_error": 0.078, "cells": 128, "mean_from_the_stack_with_no_layer": 0.18}, "r2SCAN": {"vacuum_step_hafnia_less_silica_eV": -0.774, "slab_gap_eV": 2.952, "highest_filled_state_shares": {"O": 0.94, "Si": 0.0, "Hf": 0.05, "Nb": 0.01, "Ge": 0.0}, "lowest_empty_state_shares": {"O": 0.36, "Si": 0.02, "Hf": 0.01, "Nb": 0.5, "Ge": 0.11}, "threshold_shift_V": -1.153, "largest_force_left_eV_per_angstrom": 0.085, "dopants": {"Ge": {"effective_coordination_number": 3.96, "oxygen_bond_angstrom": 1.758, "share_of_its_oxygens_on_Si": 0.24, "share_of_its_oxygens_on_Hf": 0.52}, "Nb": {"effective_coordination_number": 4.5, "oxygen_bond_angstrom": 1.898, "share_of_its_oxygens_on_Si": 0.3, "share_of_its_oxygens_on_Hf": 0.5}}, "Si_O_Si_bridges": 44, "oxygens_on_one_Si": 8, "O_O_bonds": 0}, "structure_from_the_learned_potentials": {"cell_angstrom": [10.5, 10.5, 29.0], "elements": "O O O O Si O O Si Si Si O O Si O O O O Si Si O O O O O Si Si O Si O O O O O Si Si Si O Si Si Si Si O O O O O O Si O O O O O O O O O O Si Si Si O O Si O O Si O O O Si O O O O O Hf O O Hf O O O O Hf O O O O O O O Hf O Hf O Hf O O Hf O O Hf Hf Hf Hf O Hf Hf O O Hf O O Hf O O O O O O Hf Hf O Hf O O O O O Hf Hf Hf O O Hf O Hf O O Hf O O O O O Nb Ge O O Ge O O O Nb O Ge O O O O O Ge O Ge O O O Ge", "tags": "1011010000011000100100010110010101111111100011011001010111101110100100012111122221221221111122111222111211122112121221212111211212122222122112221111111111111111111111111", "positions_angstrom": [[2.696, 6.792, 10.072], [8.428, 9.501, 7.258], [1.141, 2.516, 9.477], [2.889, 4.687, 14.712], [6.46, 1.243, 5.781], [8.14, 0.054, 13.686], [7.334, 5.438, 5.498], [0.918, 10.482, 6.295], [5.293, 10.36, 8.026], [8.407, 6.592, 5.956], [3.147, 2.494, 5.864], [9.471, 4.792, 12.344], [6.742, 7.84, 10.915], [2.041, 4.934, 5.834], [6.105, 4.55, 7.748], [6.341, 0.931, 7.374], [2.698, 9.859, 12.852], [0.314, 2.493, 8.108], [7.405, 8.448, 7.953], [1.695, 9.914, 10.266], [0.814, 1.424, 7.018], [8.409, 8.034, 5.126], [5.873, 8.886, 7.564], [4.609, 4.977, 10.134], [0.693, 5.272, 6.702], [7.093, 2.428, 11.27], [5.029, 0.088, 9.625], [3.574, 0.929, 5.909], [9.287, 2.164, 8.501], [5.238, 2.608, 9.115], [3.861, 0.274, 7.385], [5.03, 3.086, 14.067], [2.281, 0.068, 5.397], [0.585, 9.437, 9.12], [2.671, 6.001, 13.803], [0.512, 5.072, 11.944], [5.566, 2.019, 11.539], [1.192, 6.605, 9.477], [9.024, 1.206, 9.752], [7.92, 5.096, 11.956], [1.492, 10.242, 11.852], [7.872, 6.982, 7.449], [10.147, 10.115, 5.347], [5.003, 0.852, 5.111], [7.648, 6.568, 11.374], [0.294, 7.938, 9.561], [0.218, 3.897, 7.367], [4.738, 1.574, 10.232], [2.523, 1.679, 14.86], [9.927, 5.966, 5.931], [1.153, 6.205, 7.93], [5.193, 7.409, 10.707], [7.592, 0.254, 5.121], [1.192, 6.014, 13.064], [3.555, 4.084, 7.875], [7.47, 1.272, 10.164], [3.697, 6.094, 12.484], [7.414, 3.965, 10.855], [1.784, 2.471, 10.951], [6.264, 4.364, 6.116], [4.021, 6.309, 10.898], [9.764, 10.315, 9.462], [0.394, 5.584, 10.418], [4.898, 4.13, 8.788], [9.563, 1.805, 11.183], [6.743, 2.852, 5.666], [3.355, 4.049, 6.249], [1.535, 3.809, 11.79], [0.94, 9.397, 7.499], [4.732, 4.597, 5.561], [8.635, 9.6, 5.648], [7.42, 8.433, 9.565], [4.624, 9.462, 22.073], [0.156, 9.653, 18.985], [3.579, 9.826, 15.623], [8.405, 4.132, 20.196], [9.951, 3.917, 18.181], [7.393, 0.715, 23.833], [2.095, 9.46, 21.867], [0.853, 2.462, 23.456], [7.392, 7.718, 23.845], [6.04, 2.406, 18.183], [7.392, 4.21, 23.839], [4.949, 4.216, 23.882], [4.579, 0.96, 18.289], [4.949, 7.71, 23.884], [4.628, 2.464, 22.068], [8.763, 7.562, 20.287], [8.438, 0.887, 20.141], [9.191, 5.767, 18.317], [3.149, 2.496, 17.763], [7.689, 2.348, 12.814], [6.098, 2.462, 23.462], [9.871, 9.461, 22.076], [3.877, 3.238, 15.693], [6.925, 6.882, 17.811], [7.25, 2.445, 19.817], [4.951, 0.714, 23.884], [7.344, 5.97, 21.884], [6.096, 9.462, 23.465], [8.084, 9.359, 18.641], [5.541, 9.718, 18.058], [9.433, 0.555, 18.183], [0.847, 5.962, 23.458], [2.105, 2.619, 19.546], [2.047, 9.118, 19.47], [0.506, 3.464, 16.476], [3.51, 7.712, 22.353], [6.092, 5.963, 23.465], [3.317, 4.126, 20.279], [7.752, 0.382, 16.686], [8.757, 7.714, 22.366], [2.953, 0.61, 19.707], [7.342, 9.464, 21.88], [7.44, 6.079, 19.748], [4.627, 5.964, 22.065], [10.205, 4.216, 23.886], [0.256, 2.039, 18.99], [2.146, 7.715, 23.831], [5.675, 0.892, 20.066], [9.873, 5.966, 22.072], [2.376, 5.924, 19.741], [6.566, 9.47, 19.925], [5.14, 1.51, 16.206], [3.513, 4.213, 22.35], [8.997, 8.24, 16.654], [5.269, 4.506, 16.384], [2.099, 2.465, 21.867], [6.087, 7.626, 20.135], [2.146, 4.209, 23.824], [7.061, 8.725, 16.782], [3.514, 0.712, 22.35], [8.76, 4.214, 22.365], [10.206, 0.714, 23.885], [9.875, 2.466, 22.072], [0.851, 9.46, 23.457], [0.969, 7.276, 19.224], [8.763, 0.713, 22.362], [2.146, 0.71, 23.821], [3.276, 7.726, 20.278], [9.648, 7.813, 18.478], [2.096, 5.969, 21.871], [10.204, 7.71, 23.889], [7.348, 2.468, 21.878], [1.035, 4.423, 19.267], [0.017, 9.854, 12.471], [5.232, 5.829, 17.653], [6.554, 9.734, 13.544], [6.557, 8.671, 14.854], [3.253, 1.94, 10.652], [0.784, 1.941, 15.677], [2.603, 8.72, 17.636], [1.307, 1.351, 12.023], [6.769, 9.046, 11.972], [9.533, 0.967, 12.914], [3.412, 5.904, 18.039], [6.711, 3.365, 14.012], [4.959, 7.51, 16.541], [7.05, 4.934, 13.326], [0.211, 0.612, 16.57], [2.724, 7.31, 14.793], [5.154, 0.312, 13.514], [3.526, 0.211, 14.176], [8.441, 2.5, 17.976], [6.889, 1.907, 16.657], [10.307, 2.018, 14.19], [7.566, 3.032, 15.487], [5.894, 4.894, 19.166], [3.4, 8.18, 16.178]]}, "structure_after_r2SCAN": {"cell_angstrom": [10.5, 10.5, 29.0], "elements": "O O O O Si O O Si Si Si O O Si O O O O Si Si O O O O O Si Si O Si O O O O O Si Si Si O Si Si Si Si O O O O O O Si O O O O O O O O O O Si Si Si O O Si O O Si O O O Si O O O O O Hf O O Hf O O O O Hf O O O O O O O Hf O Hf O Hf O O Hf O O Hf Hf Hf Hf O Hf Hf O O Hf O O Hf O O O O O O Hf Hf O Hf O O O O O Hf Hf Hf O O Hf O Hf O O Hf O O O O O Nb Ge O O Ge O O O Nb O Ge O O O O O Ge O Ge O O O Ge", "tags": "1011010000011000100100010110010101111111100011011001010111101110100100012111122221221221111122111222111211122112121221212111211212122222122112221111111111111111111111111", "positions_angstrom": [[2.761, 6.786, 10.088], [8.428, 9.501, 7.258], [1.174, 2.423, 9.453], [3.169, 4.225, 14.644], [6.46, 1.243, 5.781], [8.23, -0.1, 13.753], [7.334, 5.438, 5.498], [0.918, 10.482, 6.295], [5.293, 10.36, 8.026], [8.407, 6.592, 5.956], [3.147, 2.494, 5.864], [9.534, 4.698, 12.354], [6.832, 7.716, 10.927], [2.041, 4.934, 5.834], [6.105, 4.55, 7.748], [6.341, 0.931, 7.374], [2.696, 9.478, 12.78], [0.314, 2.493, 8.108], [7.405, 8.448, 7.953], [1.751, 9.806, 10.191], [0.814, 1.424, 7.018], [8.409, 8.034, 5.126], [5.873, 8.886, 7.564], [4.656, 4.976, 10.122], [0.693, 5.272, 6.702], [7.158, 2.307, 11.262], [5.058, 0.072, 9.618], [3.574, 0.929, 5.909], [9.287, 2.164, 8.501], [5.264, 2.611, 9.114], [3.861, 0.274, 7.385], [5.283, 2.613, 14.028], [2.281, 0.068, 5.397], [0.595, 9.359, 9.102], [2.836, 5.592, 13.845], [0.587, 4.912, 11.995], [5.628, 1.943, 11.526], [1.25, 6.556, 9.504], [9.093, 1.152, 9.735], [7.973, 4.947, 12.011], [1.538, 10.021, 11.796], [7.872, 6.982, 7.449], [10.147, 10.115, 5.347], [5.003, 0.852, 5.111], [7.652, 6.401, 11.414], [0.304, 7.863, 9.57], [0.218, 3.897, 7.367], [4.782, 1.559, 10.224], [2.8, 1.193, 14.769], [9.927, 5.966, 5.931], [1.153, 6.205, 7.93], [5.245, 7.379, 10.84], [7.592, 0.254, 5.121], [1.32, 5.691, 13.198], [3.555, 4.084, 7.875], [7.544, 1.168, 10.155], [3.769, 5.878, 12.484], [7.488, 3.844, 10.881], [1.797, 2.298, 10.939], [6.264, 4.364, 6.116], [4.07, 6.266, 10.935], [9.784, 10.248, 9.406], [0.543, 5.514, 10.49], [4.898, 4.13, 8.788], [9.708, 1.672, 11.155], [6.743, 2.852, 5.666], [3.355, 4.049, 6.249], [1.504, 3.592, 11.812], [0.94, 9.397, 7.499], [4.732, 4.597, 5.561], [8.635, 9.6, 5.648], [7.44, 8.311, 9.549], [5.106, 8.754, 21.893], [0.605, 8.988, 18.787], [3.952, 9.289, 15.43], [8.88, 3.427, 20.005], [10.335, 3.264, 18.162], [7.875, 0.008, 23.653], [2.577, 8.753, 21.687], [1.335, 1.755, 23.276], [7.875, 7.01, 23.665], [6.426, 1.747, 18.064], [7.875, 3.503, 23.659], [5.432, 3.509, 23.702], [4.991, 0.253, 18.129], [5.432, 7.003, 23.704], [5.111, 1.757, 21.888], [9.228, 6.916, 20.093], [8.866, 0.158, 19.966], [9.608, 5.122, 18.168], [3.548, 1.831, 17.639], [7.839, 2.138, 12.755], [6.58, 1.755, 23.282], [10.354, 8.754, 21.896], [4.158, 2.747, 15.646], [7.371, 6.259, 17.607], [7.678, 1.724, 19.652], [5.433, 0.007, 23.704], [7.826, 5.263, 21.704], [6.579, 8.754, 23.285], [8.56, 8.678, 18.416], [6.037, 9.065, 17.881], [9.868, -0.103, 18.003], [1.33, 5.255, 23.278], [2.528, 1.936, 19.428], [2.462, 8.466, 19.408], [0.94, 2.898, 16.45], [3.992, 7.005, 22.173], [6.575, 5.256, 23.285], [3.779, 3.445, 20.092], [8.145, -0.214, 16.552], [9.239, 7.007, 22.186], [3.42, -0.046, 19.628], [7.825, 8.756, 21.7], [7.909, 5.416, 19.569], [5.109, 5.257, 21.885], [10.687, 3.509, 23.706], [0.674, 1.356, 18.866], [2.628, 7.008, 23.651], [6.132, 0.173, 19.904], [10.355, 5.258, 21.892], [2.815, 5.238, 19.561], [7.075, 8.787, 19.744], [5.516, 0.926, 16.057], [3.995, 3.506, 22.17], [9.434, 7.593, 16.418], [5.687, 3.928, 16.217], [2.582, 1.758, 21.687], [6.547, 6.948, 19.935], [2.628, 3.502, 23.644], [7.501, 8.113, 16.58], [3.997, 0.005, 22.17], [9.243, 3.507, 22.185], [10.688, 0.006, 23.705], [10.358, 1.759, 21.892], [1.334, 8.753, 23.277], [1.459, 6.625, 18.94], [9.245, 0.006, 22.182], [2.628, 0.003, 23.641], [3.708, 7.021, 20.114], [10.107, 7.159, 18.245], [2.579, 5.262, 21.691], [10.686, 7.003, 23.709], [7.83, 1.761, 21.698], [1.432, 3.745, 19.236], [0.034, 9.662, 12.351], [5.676, 5.245, 17.495], [6.718, 9.485, 13.514], [6.799, 8.299, 14.711], [3.3, 1.911, 10.621], [1.116, 1.42, 15.576], [3.235, 8.336, 17.62], [1.452, 1.125, 12.006], [7.082, 8.94, 11.918], [9.598, 0.767, 12.884], [3.838, 5.26, 17.847], [6.924, 3.07, 14.074], [5.369, 6.917, 16.359], [7.172, 4.676, 13.414], [0.595, 0.012, 16.369], [2.904, 6.825, 14.912], [5.231, -0.105, 13.269], [3.678, -0.272, 14.045], [8.856, 1.831, 17.843], [7.252, 1.304, 16.511], [10.532, 1.642, 14.173], [7.897, 2.54, 15.418], [6.353, 4.267, 18.965], [3.834, 7.686, 16.116]]}, "run_times": ["melt and quench of 2 cells with the learned potential PET-MAD, 64 runs (169 atoms): 3,325 to 6,371 s each on 4 vCPUs (AMD EPYC, Intel Xeon).", "r²SCAN relaxation, 128 runs (169 atoms): 109 to 1,990 s each on 16 vCPUs (AMD EPYC, Intel Xeon).", "HSE06 single point, 4 runs (169 atoms): 419 to 728 s each on 16 vCPUs (AMD EPYC, Intel Xeon)."]}